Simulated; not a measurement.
{"formula": "Ba4NiI3", "space_group": "P2/c", "property": "relaxed structure and formation energy", "method": {"name": "r²SCAN+rVV10", "program": "dft"}, "notes": ["A learned potential took the relaxation's first steps, and DFT finished it. No distortion of lower symmetry was looked for, except any that an order of spins or orbitals brings, so the crystal may be unstable against one.", "The values with spin–orbit coupling rest on a further run, with no atom moved and the spins started along c. All the others leave it out.", "The hull is built from a list of measured and predicted phases of these elements, in the same method. Most of those were relaxed by a learned potential and then loosely by DFT, which in a few left the potential's cell as it was.", "In our tests the cohesive energies of 22 transition metals missed by 0.4 eV per atom on average, and a compound carries its elements' errors in proportion.", "A label such as Ba1 counts that element's sites, in the structure's order.", "Our list of phases has no other structure of this formula, so none was compared.", "Its gap is called direct or indirect in the zone of the magnetic cell, which is twice as large as the crystal's primitive cell and folds its bands.", "Without a U, the gap in r²SCAN+rVV10 of a compound with moments on an open d shell can be several times too narrow.", "r²SCAN+rVV10 can choose the wrong magnetic order, or give one to a crystal that really has none."], "caution": "Some of these results are doubtful; see the notes after them.", "values": {"formation_energy_eV_per_atom": -1.164, "energy_above_hull_meV_per_atom": 15, "cohesive_energy_eV_per_atom": 3.44, "band_gap_eV": 0.26, "gap_is_direct": false, "least_direct_gap_eV": 0.27, "density_g_per_cm3": 4.82, "volume_Å3_per_atom": 42.58, "magnetic_order": "antiferromagnetic", "kind_of_order_is_decided_in_this_method": true, "net_moment_μB_per_formula_unit": 0.0, "formation_energy_with_spin_orbit_eV_per_atom": -1.154, "band_gap_with_spin_orbit_eV": 0.26, "dimensions_of_bonding": 3, "is_polar": false, "nearest_neighbours_Å": {"Ba–Ni": 3.0, "Ba–I": 3.48}, "neighbours": {"Ba1": "2 Ni at 3.12 and 3.19 Å (99° apart) and 4 I at 3.56 to 3.98 Å", "Ba2": "1 Ni at 3.00 Å and 5 I at 3.48 to 3.89 Å", "Ni": "6 Ba (2 at 3.00, 2 at 3.12 and 2 at 3.19 Å) [octahedron, angles 81 to 94°]", "I1": "6 Ba (2 at 3.51, 2 at 3.54 and 2 at 3.61 Å)", "I2": "6 Ba (2 at 3.48, 2 at 3.56 and 2 at 3.85 Å)", "I3": "6 Ba (2 at 3.52, 2 at 3.89 and 2 at 3.98 Å)"}, "lowest_mixture_of_other_formulas": [{"formula": "BaI2", "space_group": "Pnma", "share_of_atoms": 0.562, "formation_energy_eV_per_atom": -2.096, "structure_is_from": "the Materials Project"}, {"formula": "Ba", "share_of_atoms": 0.312}, {"formula": "Ni", "share_of_atoms": 0.125}], "energy_above_that_mixture_meV_per_atom": 15}, "structure": {"cell": {"a": 8.834, "b": 9.949, "c": 8.206, "beta": 109.18}, "sites": [["Ba", "4g", 0.2006, 0.1027, 0.5009], ["Ba", "4g", 0.2221, 0.3347, 0.9664], ["Ni", "2e", 0, 0.874, 0.25], ["I", "2e", 0, 0.3884, 0.25], ["I", "2f", 0.5, 0.1237, 0.25], ["I", "2f", 0.5, 0.6085, 0.25]], "relaxed_in": "r²SCAN+rVV10", "before_relaxation": {"source": "a calculated one from the Alexandria database", "space_group": "P2/c", "cell": {"a": 9.117, "b": 10.125, "c": 8.149, "beta": 108.99}, "sites": [["Ba", "4g", 0.1982, 0.1052, 0.4973], ["Ba", "4g", 0.2218, 0.3298, 0.9682], ["Ni", "2e", 0, 0.8779, 0.25], ["I", "2e", 0, 0.3968, 0.25], ["I", "2f", 0.5, 0.1194, 0.25], ["I", "2f", 0.5, 0.6131, 0.25]]}}, "notes_on_the_results": {"notes": ["Through its 4 I, Ba1 shares edges with 5 Ba, and corners with 10 Ba (Ba–I–Ba 72 to 174°). Through its 5 I, Ba2 shares edges with 8 Ba, and corners with 9 Ba (Ba–I–Ba 72 to 174°). That count leaves out Ni.", "The formation energy is relative to bcc Ba, ferromagnetic fcc Ni and solid I₂.", "Spin–orbit coupling changes the gap by at most a third, and on average narrows the direct gaps by under a third of the least one, so the bands are taken not to be inverted by it. Its band edges weren't searched for again with spin–orbit coupling, so its gap with that may be too wide."], "on_the_method": {"known_error": "On compounds with a large volume per atom in our tests, it missed measured formation enthalpies by 0.06 eV per atom and volumes by 1.7% on average. Its competing phases and elements may have used any of our builds. Put on one zero, their energies agreed within 0.13 meV per atom in nine of ten, but about one magnetic run in fifty ended in another state."}}, "run_times": {"relaxation_and_ground_state": ["The learned potential PET-OMat, first guess at the structure, which DFT may not use (16 atoms): 13 s on 4 vCPUs (AMD EPYC).", "r²SCAN+rVV10 single point, 13 runs: from 5 s (16 atoms, 48 k-points, light settings) to 71 s (32 atoms, 24 k-points, spin-polarised, light settings) on 16 vCPUs, summing to 8.7 min.", "r²SCAN+rVV10 relaxation, 6 runs (spin-polarised): from 31 s (32 atoms, 36 k-points, 2 steps) to 2.2 min (32 atoms, 24 k-points, 6 steps) on 16 vCPUs, summing to 8.8 min.", "r²SCAN+rVV10 single point with band energies, 4 runs (32 atoms, spin-polarised): from 68 s (12 k-points, bands at 15 k-points) to 5.0 min (36 k-points, bands at 61 k-points) on 16 vCPUs (Intel Xeon), summing to 12 min.", "r²SCAN+rVV10+SOC single point with band energies (32 atoms, 12 k-points, bands at 15 k-points): 1.7 min on 16 vCPUs (AMD EPYC).", "Together these used 8.3 vCPU-hours."]}}